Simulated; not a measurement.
{"formula": "Y4InSnN2", "space_group": "P-6m2", "property": "electric field gradients and quadrupole couplings", "method": {"name": "r²SCAN", "program": "dft", "known_error": "In our tests on 74 crystals, 83 quadrupole couplings of various elements lay typically 10% from the measured ones, and within 25% four times in five, though small ones can be far off."}, "notes": ["The gradients are for atoms at rest. Vzz is the tensor's principal value of largest size. A coupling is the size of eQVzz/h, for the isotope's tabulated quadrupole moment Q (Stone, IAEA, INDC(NDS)-0833, 2021). A site's number counts its element's sites in the structure's order.", "Spin–orbit coupling is left out, which can move the gradients at and beside In and Sn. In our tests it moved some heavy elements' by next to nothing, and Bi's in Bi₂Se₃ by over half."], "caution": "Some of these results are doubtful; see the notes after them.", "values": {"sites": {"Y1": {"Vzz_1e21_V_per_m2": 1.15, "asymmetry": 0.0}, "Y2": {"Vzz_1e21_V_per_m2": 1.65, "asymmetry": 0.0}, "In": {"Vzz_1e21_V_per_m2": -31.4, "asymmetry": 0.0, "Vzz_axis": "along c", "isotope": "115In", "quadrupole_coupling_size_MHz": 585, "highest_NQR_line_MHz": 97.6}, "Sn": {"Vzz_1e21_V_per_m2": -35.8, "asymmetry": 0.0}, "N": {"Vzz_1e21_V_per_m2": 0.2, "asymmetry": 0.0, "isotope": "14N", "quadrupole_coupling_size_MHz": 0.101, "highest_NQR_line_MHz": 0.076}}}, "structure": {"cell": {"a": 3.539, "c": 15.494}, "sites": [["Y", "2g", 0, 0, 0.3379], ["Y", "2h", "1/3", "2/3", 0.1672], ["In", "1a", 0, 0, 0], ["Sn", "1d", "1/3", "2/3", 0.5], ["N", "2i", "2/3", "1/3", 0.2535]], "relaxed_in": "r²SCAN", "starting_structure": "a calculated one from the Open Quantum Materials Database"}, "ground_state": {"method": "r²SCAN", "program": "dft", "energy_above_hull_meV_per_atom": 118, "magnetic_order": "none"}, "notes_on_the_results": {"notes": ["By Löwdin's projections, In's p orbital along the axis of Vzz holds 1.11 electrons, and the two across it 0.59 each on average. These counts move charge from anions to cations, so they compare only between sites with like neighbours, and to about 0.03 electron. In our tests such counts followed large changes of a gradient, but not always those of about 10%.", "At Y1, Y2, Sn and N, a coarser mesh of k-points may change the gradient by up to a quarter, or by 0.04 × 10²¹ V/m² where it is small."]}, "run_times": {"this_property": ["r²SCAN single point with electric field gradients (8 atoms, 3,174 k-points): 17 s on 16 vCPUs (AMD EPYC).", "r²SCAN single point with electric field gradients (8 atoms, 1,620 k-points): 27 s on 4 vCPUs (AMD EPYC).", "r²SCAN single point (8 atoms, 784 k-points): 24 s on 4 vCPUs (AMD EPYC).", "Together these used 7.9 vCPU-minutes."]}}